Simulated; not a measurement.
{"formula": "SrGeTeO6", "space_group": "P-31c", "property": "Bader charges", "method": {"name": "r²SCAN, with Bader's analysis of the density", "program": "our DFT code", "known_error": "In our tests on over 100 crystals, our DFT code's and VASP's mean charges of an element differed by 0.01 e in the median, and by about 0.3 e at most, in perchlorates, where our DFT code's match a calculation with all the electrons."}, "notes": ["A Bader charge is not an oxidation state: in a salt it's usually smaller, and in an alloy it also counts how the atoms share the space.", "Our own script averages the atoms' charges, and gives any maximum of the density on a bond between two like atoms of a non-metal or metalloid to those atoms.", "The values leave out spin–orbit coupling.", "The remaining notes are on the crystal's structure and ground state.", "The gap in r²SCAN is typically 20 to 30% too narrow, by our tests."], "values": {"mean_charges_e": {"Sr": 1.72, "Ge": 2.53, "Te": 3.42, "O": -1.28}, "mean_basin_volumes_Å3": {"Sr": 17.6, "Ge": 6.1, "Te": 8.6, "O": 14.9}}, "structure": {"cell": {"a": 5.079, "c": 10.883}, "sites": [["Sr", "2b", 0, 0, 0], ["Ge", "2c", "1/3", "2/3", 0.25], ["Te", "2d", "2/3", "1/3", 0.25], ["O", "12i", 0.0041, 0.3823, 0.1511]], "relaxed_in": "r²SCAN", "starting_structure": "a calculated one from the Alexandria database"}, "ground_state": {"method": "r²SCAN", "program": "our DFT code", "energy_above_hull_meV_per_atom": 0, "magnetic_order": "none"}, "run_times": {"this_property": ["Our DFT code, r²SCAN single point with Bader charges (18 atoms, 256 k-points): 28 s on 4 vCPUs (AMD EPYC)."]}}